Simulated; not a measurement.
{"material": "amorphous SiO₂", "defect": "Mg in place of Si", "method": "These results are calculated by density functional theory, in the hybrid HSE06 unless a key names another functional. The film is modelled by 6 periodic cells, with no surface, which were chosen from 12 for a low energy, a wide gap and few dangling bonds. First the learned potential PET-MAD-S 1.6 quenched them from the melt at about 80 K/ps, with springs to keep hot anions from pairing. r²SCAN then aged each by keeping whichever of over 100 local disturbances lowered it, and r²SCAN+rVV10 relaxed it to zero stress. Plain r²SCAN then relaxed its atoms once more. Each site is a random Si atom of a cell. The film only relaxes about the defect, and isn't melted or annealed with it, so an impurity that was there during growth may be bonded otherwise. Our plane-wave PAW DFT code relaxed each charge at fixed volume and spin, first in r²SCAN (500 eV) from distorted starts and from the neighbouring charges' structures, and then in HSE06 (450 eV) from the best of those, at the k-point (¼, ¼, ¼), with Γ too for the band edges. Spin–orbit coupling and zero-point motion are left out. Charged cells have Kumagai and Oba's correction, and vertical levels that of Gake et al., both in our own code, with the film's dielectric constants from perturbation theory in r²SCAN, at Γ in one to three of its cells.", "known_error": "In our tests, mostly on vacancies, H and main-group guests in oxides and nitrides, a site's thermodynamic level in HSE06 moved by 0.05 eV in VASP at the same structures (root mean square), by 0.2 in a cell four times as large, and by 0.2 with 60% more starts, which moved a mean of six sites by 0.1. Most hardly moved, and a few by 1 eV or more. Those starts moved HSE06's vertical levels by 0.4 eV, and formation energies in both HSE06 and r²SCAN by 0.2, apart from two sites in Si₃N₄. Where we compared them, HSE06's gaps of such cells lay from about 1.5 eV under measured ones (SiO₂ and AlN) to about 1 over (Nb₂O₅), so whether a level near an edge is in a real film's gap isn't settled.", "check_against_measurements": "In HSE06, eleven vertical levels in amorphous oxides were 0.9 eV from measured absorption, photoemission and detrapping energies (root mean square), which misses our bar of 0.6, though an absorption also has the attraction that these leave out. The error in a change was 1.2 eV, against 2.1 for predicting none. HSE06's thermodynamic levels in two silicate glasses failed against redox potentials in melts: under 80% of pairs were in order, and changes were worse than predicting none. A melt compensates each charge and these cells don't, and the errors follow the defect's charge, by about 1 eV for each unit.", "warnings": ["Some of these results are doubtful; see the notes after them."], "definitions": "A level is the Fermi level at which two relaxed charges are equal in energy, whatever barrier lies between them. A vertical level keeps the atoms of its first charge, and has no attraction between electron and hole. Each method's edges are its own highest filled and lowest empty levels of the same cell with nothing added. They can be tail states, and they and the film's own traps can lie on the miscoordinated atoms that a fast quench leaves. U is the level at which a charge gains an electron less that at which it loses one. It is given only at sites where every carrier is on or beside the defect, and the spin on the Mg changes in both steps with no bond between anions made or broken, so its mean needn't be the difference of the mean levels. A carrier counts as spread if under about half of it lies in a sphere of 15 atoms' volume. So small a cell can't hold a shallow, hydrogen-like state. A state with no unpaired electron is spin-restricted. Each method has its own state of each charge, which is the lowest that it found, except that one with a spread carrier has to be 0.7 eV lower to count, and one with a carrier trapped elsewhere 0.5 eV. Charges that weren't tried can be lower, as the film itself can trap further carriers. A bond is any contact within 0.45 Å of the covalent radii's sum that no third atom bridges at over 80°. Formation energies have the Fermi level at the method's own valence edge, and exchange atoms with hcp Mg and Si. They leave out what the glass itself gained, where undoing the defect shows a gain. If the Mg held all the change, its formal valence would be the charge plus 4. An atom's spin or share is that in its Voronoi cell.", "charges_tried": ["0", "−1", "−2"], "site": "6 of 6", "place_angstrom": [-0.3, 0.79, 10.53], "bonds_of_the_Si_that_was_there_in_r2scan": "O at 1.60, O at 1.61, O at 1.61, O at 1.61 Å", "the_host_cells_atoms_by_number_of_bonds_in_r2scan": {"O": {"2": 72}, "Si": {"4": 36}}, "structure_before_relaxing_made_from_the_r2scan_host": {"lattice_angstrom": [[11.895, -0.315, -0.535], [-0.315, 11.763, -0.245], [-0.535, -0.245, 11.568]], "positions_angstrom": {"O1": [7.01, 2.31, 7.44], "O2": [3.79, 7.68, 5.48], "O3": [6.27, 6.72, 5.61], "O4": [5.13, 6.77, 0.76], "O5": [3.93, 9.84, 2.13], "O6": [6.2, 2.15, 0.77], "O7": [4.77, 0.91, 2.58], "O8": [8.99, 0.63, 6.83], "O9": [10.83, 5.07, 5.82], "O10": [11.4, 1.51, 8.77], "O11": [4.18, 3.23, 3.4], "O12": [0.66, 2.2, 5.0], "O13": [10.05, 10.08, 6.47], "O14": [0.04, 6.63, 8.41], "O15": [2.13, 10.5, 0.28], "O16": [8.41, 5.44, 6.81], "O17": [2.08, 1.24, 6.97], "O18": [3.14, 10.77, 6.29], "O19": [2.69, 3.73, 0.5], "O20": [10.22, 3.77, 8.01], "O21": [8.09, 3.7, -0.16], "O22": [11.34, 9.87, 0.41], "O23": [8.19, 1.07, -0.55], "O24": [7.39, 6.51, 1.95], "O25": [7.14, 1.1, 5.07], "O26": [2.71, 5.65, 10.67], "O27": [1.07, 5.8, 0.58], "O28": [11.13, 7.71, 5.82], "O29": [10.66, 0.18, 4.89], "O30": [2.34, 1.82, 2.39], "O31": [4.39, 5.68, 4.0], "O32": [10.57, 6.44, 10.13], "O33": [2.72, 7.92, 7.86], "O34": [10.15, 0.17, 10.63], "O35": [3.76, 1.35, 0.21], "O36": [8.92, 3.07, 5.81], "O37": [5.31, 3.92, 5.64], "O38": [3.78, 5.61, 7.1], "O39": [8.96, 4.37, 2.26], "O40": [5.44, 11.28, 0.52], "O41": [9.53, -0.34, 1.28], "O42": [0.64, 4.11, 9.96], "O43": [2.88, 8.02, 0.55], "O44": [6.59, 4.36, 3.34], "O45": [10.07, 8.13, 8.19], "O46": [5.7, 10.63, 5.77], "O47": [10.46, 4.79, 0.2], "O48": [4.04, 7.93, 10.1], "O49": [5.84, 2.22, 9.77], "O50": [2.49, 10.02, 9.41], "O51": [0.55, 3.34, 7.46], "O52": [8.44, 6.0, 4.28], "O53": [2.68, 3.6, 5.96], "O54": [6.37, 9.0, 1.28], "O55": [4.45, 3.1, 7.88], "O56": [3.46, 1.0, 4.77], "O57": [0.42, 8.62, 10.13], "O58": [10.0, 2.28, 0.91], "O59": [5.52, 7.82, 3.32], "O60": [1.1, 1.72, 0.12], "O61": [11.25, 7.17, 1.14], "O62": [8.12, 10.59, 4.76], "O63": [6.15, 10.86, 3.13], "O64": [8.51, 7.96, 6.07], "O65": [1.36, 9.08, 2.39], "O66": [5.13, 0.51, 7.88], "O67": [4.7, 9.65, 8.07], "O68": [0.16, 11.23, 9.79], "O69": [-0.16, 0.5, 3.05], "O70": [0.94, 11.39, 4.85], "O71": [10.65, 9.41, 2.6], "O72": [1.41, 6.48, 6.14], "Si73": [6.69, 2.12, 11.11], "Si74": [2.58, 0.16, 5.86], "Si75": [11.22, 7.31, 8.96], "Si76": [-0.22, 8.99, 2.05], "Si77": [2.59, 9.38, 1.37], "Si78": [11.45, 6.03, 0.0], "Si79": [4.05, 4.07, 6.67], "Si80": [5.48, 10.26, 1.8], "Si81": [9.93, 8.48, 6.62], "Si82": [5.12, 0.99, 1.01], "Si83": [1.14, 10.05, 10.3], "Si84": [6.65, 11.24, 4.6], "Si85": [9.39, 3.79, 0.82], "Si86": [8.01, 1.81, 6.27], "Si87": [10.57, 10.74, 1.59], "Si88": [7.88, 6.53, 5.71], "Si89": [9.61, 0.86, 0.18], "Si90": [4.62, 10.83, 6.95], "Si91": [1.51, 4.69, 11.2], "Si92": [9.32, 11.23, 5.64], "Si93": [5.01, 7.03, 4.63], "Si94": [6.11, 7.49, 1.82], "Si95": [2.91, 6.91, 6.63], "Si96": [7.85, 5.31, 2.94], "Si97": [2.47, 2.16, 0.8], "Si98": [-0.25, 3.35, 8.85], "Si99": [0.13, 0.71, 4.62], "Si100": [1.46, 2.62, 6.36], "Si101": [9.59, 4.33, 6.61], "Si102": [5.17, 4.27, 4.07], "Si103": [5.61, 2.02, 8.21], "Si104": [3.52, 8.88, 8.88], "Si105": [3.64, 1.73, 3.36], "Si106": [3.45, 6.96, 11.27], "Si107": [-0.07, 6.61, 6.78], "Mg108": [-0.3, 0.79, 10.53]}}, "gap_in_hse06_ev": 7.48, "gap_in_r2scan_ev": 6.37, "levels": [{"charges": "0/−1", "above_valence_edge_in_hse06_ev": 2.88, "below_conduction_edge_in_hse06_ev": 4.6, "above_valence_edge_in_r2scan_ev": 1.7, "notes_on_hse06": ["Here the spin changes on the atoms beside the Mg, and hardly on the Mg itself."]}, {"charges": "−1/−2", "above_valence_edge_in_hse06_ev": 3.43, "below_conduction_edge_in_hse06_ev": 4.06, "above_valence_edge_in_r2scan_ev": 2.65, "notes_on_hse06": ["Here the spin changes on the atoms beside the Mg, and hardly on the Mg itself."]}], "vertical_levels": [{"from_charge": "0", "to_charge": "−1", "above_valence_edge_in_hse06_ev": 7.7, "below_conduction_edge_in_hse06_ev": -0.21, "notes_on_hse06": ["Here it lies within the conduction band."]}, {"from_charge": "−1", "to_charge": "0", "above_valence_edge_in_hse06_ev": 1.08, "below_conduction_edge_in_hse06_ev": 6.41}, {"from_charge": "−1", "to_charge": "−2", "above_valence_edge_in_hse06_ev": 5.53, "below_conduction_edge_in_hse06_ev": 1.95}, {"from_charge": "−2", "to_charge": "−1", "above_valence_edge_in_hse06_ev": 2.41, "below_conduction_edge_in_hse06_ev": 5.07}], "states_in_hse06": [{"charge": "0", "unpaired_electrons": 0, "carriers": "on or beside the defect", "lowest_of_the_charges_tried_at_fermi_levels": "below 2.88 eV", "formation_energy_in_r2scan_ev": 6.84, "bonds_of_the_added_Mg": "O at 1.80, O at 1.80, O at 2.03, O at 2.21 Å", "new_bonds_between_anions": ["O60–O68 at 1.44 Å"], "other_minima": [{"uncorrected_energy_over_this_in_hse06_ev": 0.29, "unpaired_electrons": 0}, {"uncorrected_energy_over_this_in_hse06_ev": 0.88, "unpaired_electrons": 2}], "unpaired_electrons_tried_in_either_method": [0, 2], "starts": {"HSE06": 4, "r²SCAN": 17}, "largest_force_ev_per_angstrom": 0.022, "relaxed_positions_of_atoms_that_moved_over_0.15_angstrom": {"O5": [4.04, 9.68, 2.15], "O9": [10.74, 5.31, 5.8], "O10": [11.46, 1.67, 8.43], "O13": [9.93, 10.18, 6.67], "O14": [0.07, 6.85, 8.41], "O15": [2.24, 10.42, 0.43], "O18": [3.16, 10.92, 6.35], "O19": [2.42, 3.38, 0.11], "O20": [10.22, 3.97, 7.94], "O23": [8.02, 1.07, -0.35], "O26": [2.79, 5.49, 10.77], "O27": [1.09, 5.63, 0.56], "O28": [11.11, 7.91, 5.88], "O30": [2.32, 1.74, 2.18], "O32": [10.73, 6.53, 10.21], "O34": [9.85, -0.04, 10.67], "O35": [3.85, 1.15, 0.07], "O41": [9.5, -0.39, 1.44], "O42": [0.65, 4.32, 9.72], "O48": [4.07, 7.79, 10.05], "O49": [5.88, 2.37, 9.78], "O50": [2.61, 9.92, 9.51], "O51": [0.54, 3.62, 7.22], "O53": [2.7, 3.61, 5.81], "O56": [3.35, 1.04, 4.67], "O57": [0.26, 8.97, 10.04], "O60": [1.25, 0.91, -0.09], "O61": [11.35, 7.08, 1.21], "O68": [0.74, 11.63, 10.09], "O72": [1.35, 6.62, 6.11], "Si77": [2.67, 9.24, 1.45], "Si83": [1.33, 10.08, 10.45], "Si89": [9.5, 0.77, 0.24], "Si91": [1.47, 4.58, 11.06], "Si97": [2.49, 1.85, 0.57], "Si98": [-0.25, 3.49, 8.65], "Si100": [1.43, 2.73, 6.25], "Si101": [9.55, 4.48, 6.57], "Si107": [-0.11, 6.79, 6.79], "Mg108": [-0.82, 0.5, 9.9]}}, {"charge": "−1", "unpaired_electrons": 1, "carriers": "on or beside the defect", "lowest_of_the_charges_tried_at_fermi_levels": "above 2.88 eV and below 3.43 eV", "formation_energy_in_r2scan_ev": 8.54, "correction_included_in_hse06_ev": 0.43, "bonds_of_the_added_Mg": "O at 1.83, O at 1.84, O at 1.90, O at 1.96 Å", "atoms_with_most_spin": [{"atom": "O60", "spin": 0.53, "from_the_added_atom_angstrom": 2.0, "bonds": "Si at 1.60, Mg at 1.96 Å"}, {"atom": "O68", "spin": 0.44, "from_the_added_atom_angstrom": 1.9, "bonds": "Si at 1.59, Mg at 1.90 Å"}], "other_minima": [{"uncorrected_energy_over_this_in_hse06_ev": 0.21, "unpaired_electrons": 1}], "unpaired_electrons_tried_in_either_method": [1], "starts": {"HSE06": 3, "r²SCAN": 12}, "largest_force_ev_per_angstrom": 0.014, "relaxed_positions_of_atoms_that_moved_over_0.15_angstrom": {"O6": [5.88, 2.25, 0.77], "O7": [4.66, 0.81, 2.6], "O9": [10.76, 5.21, 5.73], "O10": [11.34, 1.62, 8.33], "O15": [2.2, 10.38, 0.37], "O18": [3.14, 10.88, 6.42], "O19": [2.46, 3.52, 0.4], "O20": [10.24, 3.98, 7.94], "O21": [7.98, 3.71, 0.02], "O23": [7.9, 1.06, -0.12], "O26": [2.74, 5.49, 10.76], "O34": [9.65, 0.05, 10.54], "O35": [3.63, 1.17, 0.21], "O41": [9.55, -0.35, 1.45], "O48": [4.12, 7.7, 10.02], "O50": [2.69, 9.87, 9.56], "O51": [0.64, 3.66, 7.34], "O60": [1.0, 1.29, 0.15], "O65": [1.38, 8.92, 2.39], "O66": [5.21, 0.52, 8.02], "O68": [0.53, 11.3, 9.82], "O70": [0.92, 11.41, 5.02], "Si73": [6.54, 2.16, 11.27], "Si77": [2.64, 9.24, 1.41], "Si83": [1.3, 10.01, 10.37], "Si89": [9.46, 0.8, 0.25], "Si97": [2.32, 1.95, 0.76], "Si98": [-0.26, 3.44, 8.7], "Si104": [3.63, 8.76, 8.88], "Mg108": [-0.68, 0.65, 10.18]}}, {"charge": "−2", "unpaired_electrons": 0, "lowest_of_the_charges_tried_at_fermi_levels": "above 3.43 eV", "formation_energy_in_r2scan_ev": 11.19, "correction_included_in_hse06_ev": 1.67, "bonds_of_the_added_Mg": "O at 1.89, O at 1.89, O at 1.89, O at 1.91 Å", "unpaired_electrons_tried_in_either_method": [0], "starts": {"HSE06": 2, "r²SCAN": 9}, "largest_force_ev_per_angstrom": 0.01, "relaxed_positions_of_atoms_that_moved_over_0.15_angstrom": {"O4": [5.24, 6.68, 0.69], "O6": [5.73, 2.24, 0.7], "O7": [4.58, 0.79, 2.59], "O10": [11.39, 1.56, 8.41], "O11": [4.41, 3.11, 3.46], "O15": [2.13, 10.34, 0.28], "O17": [2.12, 1.35, 7.07], "O18": [3.16, 10.84, 6.42], "O19": [2.55, 3.66, 0.53], "O20": [10.25, 3.91, 7.93], "O21": [7.89, 3.71, 0.11], "O23": [7.87, 1.05, 0.02], "O30": [2.28, 1.99, 2.55], "O34": [9.6, 0.15, 10.53], "O35": [3.41, 1.22, 0.29], "O39": [9.06, 4.48, 2.32], "O40": [5.26, 11.28, 0.52], "O41": [9.59, -0.29, 1.47], "O43": [3.01, 7.92, 0.61], "O47": [10.31, 4.8, 0.11], "O48": [4.1, 7.73, 10.03], "O49": [6.0, 2.25, 9.81], "O50": [2.65, 9.89, 9.51], "O51": [0.69, 3.63, 7.41], "O52": [8.47, 6.18, 4.25], "O57": [0.61, 8.39, 10.15], "O60": [0.76, 1.7, 0.38], "O65": [1.33, 8.91, 2.35], "O66": [5.23, 0.49, 8.0], "O68": [0.23, 10.96, 9.62], "O69": [-0.01, 0.42, 3.14], "O70": [0.93, 11.41, 5.05], "Si73": [6.49, 2.13, 11.32], "Si74": [2.58, 0.23, 5.99], "Si82": [4.81, 0.94, 1.0], "Si89": [9.46, 0.85, 0.27], "Si97": [2.15, 2.11, 0.9], "Mg108": [-0.53, 0.65, 10.39]}}], "notes_on_the_results": {"warnings": ["HSE06 often shares a hole between two O in silica, as at five of our six sites of Al there, where spin resonance finds it on one."]}}